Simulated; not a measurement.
{"series": "A free film of monoclinic (P2₁/c) HfO2 with (-111) faces, 6 layers of cations thick, at its crystal's own lattice, bare, doped with 1 × (2 La for Hf and 1 O vacancy) in the cell", "what_changes": "the cell, in which a larger one dilutes the dopants", "about": "These values are gathered from the members' own records, and the series may have further members that aren't given here. A pair of members is compared in the methods that have both. The methods disagree on it if two put it in opposite orders, each by more than any stated margin, and it's otherwise too close to tell if one is within that margin. Signs are counted likewise. A percentage is null where the mean size is within the margin. Agreement between methods doesn't show that they're right.", "quantities": [{"quantity": "the segregation energy from the middle to the top layer, in eV for each atom of the first-named dopant", "methods_and_checks": ["Single points, in VASP unless another code is named, on r²SCAN+rVV10 structures that the learned potential PET-MAD searched, at 0 K with static nuclei. One-shot HSE06 is HSE06's energy and levels on r²SCAN+rVV10's orbitals, without self-consistency. Each member is in the lowest form that was found to keep its phase and its dopants' depth, and their sites in those needn't be alike. r²SCAN+rVV10's segregation energies, against 4 estimated from annealed surfaces (Y in ZrO2 and Al2O3, Ca in MgO and Mg in Al2O3): 143% off on average (our mark is 50%), and 3 are too large in size; 4 of 4 have the right sign. This missed our marks. Their trends across dopants, and the solution energies, are unchecked. A search with twice the effort, from another seed, found a lower form, by over 0.05 eV a cell, in 3 of 35 of the dopants' depths that keep their phase. The largest gain was 1.05 eV a cell, or 70% of their mean solution energy."], "members": [{"member": "1×1", "note": "Its record lists doubts. With the dopants in the second layer, the O vacancy has ended at or partly at the top face, so the values there include its own segregation.", "r²SCAN+rVV10": -1.635, "r²SCAN": -1.64, "PBEsol": -1.53, "LDA": -1.558, "one-shot HSE06": -1.645}, {"member": "2×1", "r²SCAN+rVV10": -1.984, "r²SCAN": -1.955, "PBEsol": -1.811, "LDA": -1.867, "one-shot HSE06": -1.913}], "agreement": {"margin": 0.03, "all methods": {"on_each_member's_sign": {"agree": 2, "disagree": 0}, "on_each_pair's_order": {"agree": 1, "disagree": 0}}, "r²SCAN against r²SCAN+rVV10": {"on_each_member's_sign": {"agree": 2, "disagree": 0}, "on_each_pair's_order": {"agree": 1, "disagree": 0}, "mean_difference": 0.012, "mean_absolute_difference_as_percent_of_the_mean_size": 0.9, "mean_absolute_difference_in_changes_between_members_as_percent_of_their_mean_size": 9.7}, "PBEsol against r²SCAN+rVV10": {"on_each_member's_sign": {"agree": 2, "disagree": 0}, "on_each_pair's_order": {"agree": 1, "disagree": 0}, "mean_difference": 0.139, "mean_absolute_difference_as_percent_of_the_mean_size": 7.7, "mean_absolute_difference_in_changes_between_members_as_percent_of_their_mean_size": 19.5}, "LDA against r²SCAN+rVV10": {"on_each_member's_sign": {"agree": 2, "disagree": 0}, "on_each_pair's_order": {"agree": 1, "disagree": 0}, "mean_difference": 0.097, "mean_absolute_difference_as_percent_of_the_mean_size": 5.4, "mean_absolute_difference_in_changes_between_members_as_percent_of_their_mean_size": 11.5}, "one-shot HSE06 against r²SCAN+rVV10": {"on_each_member's_sign": {"agree": 2, "disagree": 0}, "on_each_pair's_order": {"agree": 1, "disagree": 0}, "mean_difference": 0.0305, "mean_absolute_difference_as_percent_of_the_mean_size": 2.2, "mean_absolute_difference_in_changes_between_members_as_percent_of_their_mean_size": 23.2}}}, {"quantity": "the segregation energy from the middle to the second layer, in eV for each atom of the first-named dopant", "methods_and_checks": ["Single points, in VASP unless another code is named, on r²SCAN+rVV10 structures that the learned potential PET-MAD searched, at 0 K with static nuclei. One-shot HSE06 is HSE06's energy and levels on r²SCAN+rVV10's orbitals, without self-consistency. Each member is in the lowest form that was found to keep its phase and its dopants' depth, and their sites in those needn't be alike. r²SCAN+rVV10's segregation energies, against 4 estimated from annealed surfaces (Y in ZrO2 and Al2O3, Ca in MgO and Mg in Al2O3): 143% off on average (our mark is 50%), and 3 are too large in size; 4 of 4 have the right sign. This missed our marks. Their trends across dopants, and the solution energies, are unchecked. A search with twice the effort, from another seed, found a lower form, by over 0.05 eV a cell, in 3 of 35 of the dopants' depths that keep their phase. The largest gain was 1.05 eV a cell, or 70% of their mean solution energy."], "members": [{"member": "1×1", "note": "Its record lists doubts. With the dopants in the second layer, the O vacancy has ended at or partly at the top face, so the values there include its own segregation.", "r²SCAN+rVV10": -0.342, "r²SCAN": -0.304, "PBEsol": -0.336, "LDA": -0.432, "one-shot HSE06": -0.332}, {"member": "2×1", "r²SCAN+rVV10": -0.131, "r²SCAN": -0.144, "PBEsol": -0.175, "LDA": -0.213, "one-shot HSE06": -0.175}], "agreement": {"margin": 0.03, "all methods": {"on_each_member's_sign": {"agree": 2, "disagree": 0}, "on_each_pair's_order": {"agree": 1, "disagree": 0}}, "r²SCAN against r²SCAN+rVV10": {"on_each_member's_sign": {"agree": 2, "disagree": 0}, "on_each_pair's_order": {"agree": 1, "disagree": 0}, "mean_difference": 0.0125, "mean_absolute_difference_as_percent_of_the_mean_size": 10.8, "mean_absolute_difference_in_changes_between_members_as_percent_of_their_mean_size": 24.2}, "PBEsol against r²SCAN+rVV10": {"on_each_member's_sign": {"agree": 2, "disagree": 0}, "on_each_pair's_order": {"agree": 1, "disagree": 0}, "mean_difference": -0.019, "mean_absolute_difference_as_percent_of_the_mean_size": 10.6, "mean_absolute_difference_in_changes_between_members_as_percent_of_their_mean_size": 23.7}, "LDA against r²SCAN+rVV10": {"on_each_member's_sign": {"agree": 2, "disagree": 0}, "on_each_pair's_order": {"agree": 1, "disagree": 0}, "mean_difference": -0.086, "mean_absolute_difference_as_percent_of_the_mean_size": 36.4, "mean_absolute_difference_in_changes_between_members_as_percent_of_their_mean_size": 3.8}, "one-shot HSE06 against r²SCAN+rVV10": {"on_each_member's_sign": {"agree": 2, "disagree": 0}, "on_each_pair's_order": {"agree": 1, "disagree": 0}, "mean_difference": -0.017, "mean_absolute_difference_as_percent_of_the_mean_size": 11.4, "mean_absolute_difference_in_changes_between_members_as_percent_of_their_mean_size": 25.6}}}, {"quantity": "the segregation energy from the second to the top layer, in eV for each atom of the first-named dopant", "methods_and_checks": ["Single points, in VASP unless another code is named, on r²SCAN+rVV10 structures that the learned potential PET-MAD searched, at 0 K with static nuclei. One-shot HSE06 is HSE06's energy and levels on r²SCAN+rVV10's orbitals, without self-consistency. Each member is in the lowest form that was found to keep its phase and its dopants' depth, and their sites in those needn't be alike. r²SCAN+rVV10's segregation energies, against 4 estimated from annealed surfaces (Y in ZrO2 and Al2O3, Ca in MgO and Mg in Al2O3): 143% off on average (our mark is 50%), and 3 are too large in size; 4 of 4 have the right sign. This missed our marks. Their trends across dopants, and the solution energies, are unchecked. A search with twice the effort, from another seed, found a lower form, by over 0.05 eV a cell, in 3 of 35 of the dopants' depths that keep their phase. The largest gain was 1.05 eV a cell, or 70% of their mean solution energy."], "members": [{"member": "1×1", "note": "Its record lists doubts. With the dopants in the second layer, the O vacancy has ended at or partly at the top face, so the values there include its own segregation.", "r²SCAN+rVV10": -1.293, "r²SCAN": -1.335, "PBEsol": -1.194, "LDA": -1.126, "one-shot HSE06": -1.314}, {"member": "2×1", "r²SCAN+rVV10": -1.854, "r²SCAN": -1.811, "PBEsol": -1.636, "LDA": -1.653, "one-shot HSE06": -1.738}], "agreement": {"margin": 0.03, "all methods": {"on_each_member's_sign": {"agree": 2, "disagree": 0}, "on_each_pair's_order": {"agree": 1, "disagree": 0}}, "r²SCAN against r²SCAN+rVV10": {"on_each_member's_sign": {"agree": 2, "disagree": 0}, "on_each_pair's_order": {"agree": 1, "disagree": 0}, "mean_difference": 0.0005, "mean_absolute_difference_as_percent_of_the_mean_size": 2.7, "mean_absolute_difference_in_changes_between_members_as_percent_of_their_mean_size": 15.2}, "PBEsol against r²SCAN+rVV10": {"on_each_member's_sign": {"agree": 2, "disagree": 0}, "on_each_pair's_order": {"agree": 1, "disagree": 0}, "mean_difference": 0.159, "mean_absolute_difference_as_percent_of_the_mean_size": 10.1, "mean_absolute_difference_in_changes_between_members_as_percent_of_their_mean_size": 21.2}, "LDA against r²SCAN+rVV10": {"on_each_member's_sign": {"agree": 2, "disagree": 0}, "on_each_pair's_order": {"agree": 1, "disagree": 0}, "mean_difference": 0.184, "mean_absolute_difference_as_percent_of_the_mean_size": 11.7, "mean_absolute_difference_in_changes_between_members_as_percent_of_their_mean_size": 6.1}, "one-shot HSE06 against r²SCAN+rVV10": {"on_each_member's_sign": {"agree": 2, "disagree": 0}, "on_each_pair's_order": {"agree": 1, "disagree": 0}, "mean_difference": 0.0475, "mean_absolute_difference_as_percent_of_the_mean_size": 4.4, "mean_absolute_difference_in_changes_between_members_as_percent_of_their_mean_size": 24.4}}}, {"quantity": "the solution energy in the middle, against the dopants' and the host's own compounds, in eV for each atom of the first-named dopant", "methods_and_checks": ["Single points, in VASP unless another code is named, on r²SCAN+rVV10 structures that the learned potential PET-MAD searched, at 0 K with static nuclei. One-shot HSE06 is HSE06's energy and levels on r²SCAN+rVV10's orbitals, without self-consistency. Each member is in the lowest form that was found to keep its phase and its dopants' depth, and their sites in those needn't be alike. r²SCAN+rVV10's segregation energies, against 4 estimated from annealed surfaces (Y in ZrO2 and Al2O3, Ca in MgO and Mg in Al2O3): 143% off on average (our mark is 50%), and 3 are too large in size; 4 of 4 have the right sign. This missed our marks. Their trends across dopants, and the solution energies, are unchecked. A search with twice the effort, from another seed, found a lower form, by over 0.05 eV a cell, in 3 of 35 of the dopants' depths that keep their phase. The largest gain was 1.05 eV a cell, or 70% of their mean solution energy."], "members": [{"member": "1×1", "note": "Its record lists doubts. With the dopants in the second layer, the O vacancy has ended at or partly at the top face, so the values there include its own segregation.", "r²SCAN+rVV10": 1.098, "r²SCAN": 1.123, "PBEsol": 0.997, "LDA": 0.92, "one-shot HSE06": 1.082}, {"member": "2×1", "r²SCAN+rVV10": 1.243, "r²SCAN": 1.249, "PBEsol": 1.098, "LDA": 1.017, "one-shot HSE06": 1.177}], "agreement": {"margin": 0.03, "all methods": {"on_each_member's_sign": {"agree": 2, "disagree": 0}, "on_each_pair's_order": {"agree": 1, "disagree": 0}}, "r²SCAN against r²SCAN+rVV10": {"on_each_member's_sign": {"agree": 2, "disagree": 0}, "on_each_pair's_order": {"agree": 1, "disagree": 0}, "mean_difference": 0.0155, "mean_absolute_difference_as_percent_of_the_mean_size": 1.3, "mean_absolute_difference_in_changes_between_members_as_percent_of_their_mean_size": 13.1}, "PBEsol against r²SCAN+rVV10": {"on_each_member's_sign": {"agree": 2, "disagree": 0}, "on_each_pair's_order": {"agree": 1, "disagree": 0}, "mean_difference": -0.123, "mean_absolute_difference_as_percent_of_the_mean_size": 10.5, "mean_absolute_difference_in_changes_between_members_as_percent_of_their_mean_size": 30.3}, "LDA against r²SCAN+rVV10": {"on_each_member's_sign": {"agree": 2, "disagree": 0}, "on_each_pair's_order": {"agree": 1, "disagree": 0}, "mean_difference": -0.202, "mean_absolute_difference_as_percent_of_the_mean_size": 17.3, "mean_absolute_difference_in_changes_between_members_as_percent_of_their_mean_size": 33.1}, "one-shot HSE06 against r²SCAN+rVV10": {"on_each_member's_sign": {"agree": 2, "disagree": 0}, "on_each_pair's_order": {"agree": 1, "disagree": 0}, "mean_difference": -0.041, "mean_absolute_difference_as_percent_of_the_mean_size": 3.5, "mean_absolute_difference_in_changes_between_members_as_percent_of_their_mean_size": 34.5}}}, {"quantity": "the solution energy in the top layer, against the dopants' and the host's own compounds, in eV for each atom of the first-named dopant", "methods_and_checks": ["Single points, in VASP unless another code is named, on r²SCAN+rVV10 structures that the learned potential PET-MAD searched, at 0 K with static nuclei. One-shot HSE06 is HSE06's energy and levels on r²SCAN+rVV10's orbitals, without self-consistency. Each member is in the lowest form that was found to keep its phase and its dopants' depth, and their sites in those needn't be alike. r²SCAN+rVV10's segregation energies, against 4 estimated from annealed surfaces (Y in ZrO2 and Al2O3, Ca in MgO and Mg in Al2O3): 143% off on average (our mark is 50%), and 3 are too large in size; 4 of 4 have the right sign. This missed our marks. Their trends across dopants, and the solution energies, are unchecked. A search with twice the effort, from another seed, found a lower form, by over 0.05 eV a cell, in 3 of 35 of the dopants' depths that keep their phase. The largest gain was 1.05 eV a cell, or 70% of their mean solution energy."], "members": [{"member": "1×1", "note": "Its record lists doubts. With the dopants in the second layer, the O vacancy has ended at or partly at the top face, so the values there include its own segregation.", "r²SCAN+rVV10": -0.537, "r²SCAN": -0.517, "PBEsol": -0.533, "LDA": -0.638, "one-shot HSE06": -0.563}, {"member": "2×1", "r²SCAN+rVV10": -0.742, "r²SCAN": -0.706, "PBEsol": -0.712, "LDA": -0.85, "one-shot HSE06": -0.736}], "agreement": {"margin": 0.03, "all methods": {"on_each_member's_sign": {"agree": 2, "disagree": 0}, "on_each_pair's_order": {"agree": 1, "disagree": 0}}, "r²SCAN against r²SCAN+rVV10": {"on_each_member's_sign": {"agree": 2, "disagree": 0}, "on_each_pair's_order": {"agree": 1, "disagree": 0}, "mean_difference": 0.028, "mean_absolute_difference_as_percent_of_the_mean_size": 4.4, "mean_absolute_difference_in_changes_between_members_as_percent_of_their_mean_size": 7.8}, "PBEsol against r²SCAN+rVV10": {"on_each_member's_sign": {"agree": 2, "disagree": 0}, "on_each_pair's_order": {"agree": 1, "disagree": 0}, "mean_difference": 0.017, "mean_absolute_difference_as_percent_of_the_mean_size": 2.7, "mean_absolute_difference_in_changes_between_members_as_percent_of_their_mean_size": 12.7}, "LDA against r²SCAN+rVV10": {"on_each_member's_sign": {"agree": 2, "disagree": 0}, "on_each_pair's_order": {"agree": 1, "disagree": 0}, "mean_difference": -0.104, "mean_absolute_difference_as_percent_of_the_mean_size": 16.3, "mean_absolute_difference_in_changes_between_members_as_percent_of_their_mean_size": 3.4}, "one-shot HSE06 against r²SCAN+rVV10": {"on_each_member's_sign": {"agree": 2, "disagree": 0}, "on_each_pair's_order": {"agree": 1, "disagree": 0}, "mean_difference": -0.01, "mean_absolute_difference_as_percent_of_the_mean_size": 2.5, "mean_absolute_difference_in_changes_between_members_as_percent_of_their_mean_size": 15.6}}}, {"quantity": "the change in the top's vacuum level over the bottom's, with the dopants in the top layer, in eV", "methods_and_checks": ["Single points, in VASP unless another code is named, on r²SCAN+rVV10 structures that the learned potential PET-MAD searched, at 0 K with static nuclei. One-shot HSE06 is HSE06's energy and levels on r²SCAN+rVV10's orbitals, without self-consistency. Each member is in the lowest form that was found to keep its phase and its dopants' depth, and their sites in those needn't be alike. It hasn't been checked against measurements. A search with twice the effort, from another seed, found a lower form, by over 0.05 eV a cell, in 3 of 35 of the dopants' depths that keep their phase. The largest gain was 1.05 eV a cell, or 70% of their mean solution energy. A doped film often has several nearly tied forms, and which is lowest can change the vacuum's step by 1 eV, or as much as its whole size."], "members": [{"member": "1×1", "note": "Its record lists doubts. With the dopants in the second layer, the O vacancy has ended at or partly at the top face, so the values there include its own segregation.", "r²SCAN+rVV10": -1.67, "r²SCAN": -1.68, "PBEsol": -1.61, "LDA": -1.63}, {"member": "2×1", "r²SCAN+rVV10": -0.85, "r²SCAN": -0.85, "PBEsol": -0.82, "LDA": -0.83}], "agreement": {"margin": 0.05, "all methods": {"on_each_member's_sign": {"agree": 2, "disagree": 0}, "on_each_pair's_order": {"agree": 1, "disagree": 0}}, "r²SCAN against r²SCAN+rVV10": {"on_each_member's_sign": {"agree": 2, "disagree": 0}, "on_each_pair's_order": {"agree": 1, "disagree": 0}, "mean_difference": -0.005, "mean_absolute_difference_as_percent_of_the_mean_size": 0.4, "mean_absolute_difference_in_changes_between_members_as_percent_of_their_mean_size": 1.2}, "PBEsol against r²SCAN+rVV10": {"on_each_member's_sign": {"agree": 2, "disagree": 0}, "on_each_pair's_order": {"agree": 1, "disagree": 0}, "mean_difference": 0.045, "mean_absolute_difference_as_percent_of_the_mean_size": 3.6, "mean_absolute_difference_in_changes_between_members_as_percent_of_their_mean_size": 3.7}, "LDA against r²SCAN+rVV10": {"on_each_member's_sign": {"agree": 2, "disagree": 0}, "on_each_pair's_order": {"agree": 1, "disagree": 0}, "mean_difference": 0.03, "mean_absolute_difference_as_percent_of_the_mean_size": 2.4, "mean_absolute_difference_in_changes_between_members_as_percent_of_their_mean_size": 2.4}}}]}